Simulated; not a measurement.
{"formula": "Si3N4", "space_group": "P6_3/m", "property": "surface energy and band edges", "of": {"face": "(1 1 -2 0)", "termination": "half a plane of N, with Si at 0.21 Å beneath it as cut"}, "method": {"name": "r²SCAN on a slab, with HSE06 for the band edges that are marked so", "program": "dft", "known_error": "In our tests on ten faces, ionisation energies were on average 0.4 eV off in HSE06 and 0.8 in r²SCAN, and up to 1.1 and 1.7 too low (MgO), and seven faces' affinities 0.3 and 0.4 eV off on average, and up to 0.9 and 1.2; the surface energy is untested."}, "notes": ["The band edges are the crystal's own, and leave out the face's states in the gap.", "The cut leaves half of one plane on each side, and a face that ends in a whole plane can have very different values.", "The cut breaks 10.5 Si–N (1.73 Å) bonds per nm², for the two new faces together.", "The slab is bare and stoichiometric. A learned potential (PET-OMat) chose its cut and starting positions, from which r²SCAN relaxed it, with its middle held. A reconstruction may have been missed.", "The remaining notes are on the crystal's structure and ground state.", "The gap in r²SCAN is typically 20 to 30% too narrow, by our tests."], "caution": "Some of these results are doubtful; see the notes after them.", "values": {"surface_energy_J_per_m2": 2.17, "ionisation_energy_eV": 6.05, "electron_affinity_eV": 1.06, "ionisation_energy_hse06_eV": 6.64, "electron_affinity_hse06_eV": 0.87, "gap_at_face_eV": 2.35, "filled_surface_states_above_valence_top_eV": 0.82, "empty_surface_states_below_conduction_bottom_eV": 1.82, "tensile_surface_stress_averaged_over_directions_N_per_m": 4.4, "outer_atoms_move_out_from_slab_middle_A": {"N": -0.23}}, "measured": ["Measured on Si3N4 (amorphous): electron affinity 2.1 eV.", "Measured on Si3N4 (amorphous): electron affinity 2 eV.", "Measured on Si3N4 (phase not stated): mean surface energy 1.8 J/m² (clean powder).", "Measured on Si3N4 (phase not stated): mean surface energy 1.8 J/m² (clean powder surface)."], "structure": {"cell": {"a": 7.606, "c": 2.906}, "sites": [["Si", "6h", 0.1754, 0.406, 0.25], ["N", "2c", "1/3", "2/3", 0.25], ["N", "6h", 0.3303, 0.2991, 0.25]], "relaxed_in": "r²SCAN", "starting_structure": "a measured one from the Crystallography Open Database", "slab": {"atoms": 70, "thickness_A": 19.0, "surface_cell": {"a": 2.91, "b": 13.17, "gamma": 90.0}}}, "ground_state": {"method": "r²SCAN", "program": "dft", "energy_above_hull_meV_per_atom": 0, "magnetic_order": "none"}, "notes_on_the_results": {"notes": ["Relaxing forms new Si–N bonds of 1.77 Å in place of severed ones.", "It moves N atoms by up to 1.6 Å, so the values are of a face that has rearranged, and may no longer end as it was cut.", "Those states suggest that broken Si–N bonds are left dangling, and a face that rebonds can have a far lower energy and other band edges."]}, "run_times": {"this_property": ["The learned potential PET-OMat, first guess at the structure, which DFT may not use (14 atoms): 10 s on 4 vCPUs (Intel Xeon).", "The learned potential PET-OMat, screening and relaxations of candidate slabs, 3 runs (at most 128 atoms): from 67 s (1 face) to 6.0 min (12 faces) on 16 vCPUs, summing to 9.5 min.", "r²SCAN relaxation in a fixed cell, 6 runs (cell with vacuum): from 19 s (56 atoms, 9 k-points, 4 steps) to 7.0 min (84 atoms, 16 k-points, 5 steps) on 16 vCPUs, summing to 14 min.", "r²SCAN single point, 11 runs: from 5 s (28 atoms, 150 k-points) to 3.7 min (84 atoms, 100 k-points, cell with vacuum) on 16 vCPUs, summing to 8.8 min.", "r²SCAN single point, 5 runs: from 3 s (14 atoms, 81 k-points) to 17 s (56 atoms, 4 k-points, cell with vacuum) on 4 vCPUs (Intel Xeon), summing to 56 s.", "r²SCAN single point with band energies, 3 runs (cell with vacuum): from 22 s (84 atoms, 9 k-points, bands at 8 k-points) to 2.4 min (70 atoms, 14 k-points, bands at 27 k-points) on 16 vCPUs (AMD EPYC), summing to 5.0 min.", "r²SCAN single point with band energies (14 atoms, 63 k-points, bands at 1 k-point): 4 s on 4 vCPUs (Intel Xeon).", "HSE06 single point with band energies (14 atoms, 63 k-points, bands at 3 k-points): 34 s on 16 vCPUs (AMD EPYC).", "HSE06 single point, 3 runs (cell with vacuum): from 1.7 min (42 atoms, 5 k-points) to 8.9 min (56 atoms, 9 k-points) on 16 vCPUs, summing to 13 min.", "Together these used 14 vCPU-hours.", "These runs were for 3 cuts of its faces together."]}}